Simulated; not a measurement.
{"formula": "BaZn2AlSi", "space_group": "I4mm", "property": "orbital make-up of the electronic states", "method": {"name": "r²SCAN, with Löwdin's projections of the states", "program": "our DFT code", "known_error": "In our tests on 61 crystals, our DFT code and VASP agreed within 0.05 eV on a centre and 1 point on a share nine times in ten, but another choice of orbitals often changes a share by 10 to 60% of itself, and typically moves a centre by 0.1 eV, or by 0.3 for an early metal's d and 0.7 for a metal's p."}, "notes": ["Our DFT code projects the states on free atoms' orbitals, made orthogonal by Löwdin's method, and our own script averages over energy, so counts and shares are approximate.", "A shell's centre is the mean energy of the middle 80% of its filled states, over all its element's atoms, and its marks are the means around their 10% and 90% points. Its count includes its share of the bonds, so a formally empty shell has one too.", "In our tests against measurement (in arXiv:1505.05245 and arXiv:2007.11150), r²SCAN put the d states of Zn and Cd 1.6 to 3.2 eV too high.", "Energies are from the Fermi level, and states are counted down to −17 eV. A shell may have gaps between its marks, so its centre is a mean and needn't be a level. Weight in a distant band can pull a mark far out, and the centre too.", "Densities of states are of both spins, and are converged to about 5%, except beside narrow peaks and in dips. Those at the Fermi level are averaged over about 0.1 eV, so beside a steep edge they take in its tail.", "The rest of the states lies in shells that aren't named, such as most elements' outer s, or in no orbital, as between the atoms. Most metals' empty p shells aren't projected on, so their neighbours' counts and shares take in part of that weight.", "The empty d shell of Ba is projected on for the shares, and not for the counts.", "The d shell of Ba is wide enough to take in part of the neighbours' states, so its weight at the Fermi level can be too high.", "These states are calculated without spin–orbit coupling, which would split Ba 5p."], "values": {"filled_shells": {"Ba 5p": {"electrons_per_atom": 6.0, "centre_eV": -13.22, "lower_mark_eV": -13.4, "upper_mark_eV": -11.9}, "Zn 3d": {"electrons_per_atom": 10.0, "centre_eV": -7.35, "lower_mark_eV": -7.6, "upper_mark_eV": -7.1}, "Al 3p": {"electrons_per_atom": 3.0, "centre_eV": -2.41, "lower_mark_eV": -7.7, "upper_mark_eV": -0.4}, "Si 3p": {"electrons_per_atom": 3.8, "centre_eV": -2.47, "lower_mark_eV": -6.0, "upper_mark_eV": -0.7}}, "states_at_the_fermi_level_per_eV_per_atom": 0.32, "mean_states_per_eV_per_atom_in_ranges_from_the_fermi_level": {"−1.5 to 0 eV": 0.49, "−0.3 to 0 eV": 0.38, "0 to 0.3 eV": 0.25, "0 to 1.5 eV": 0.24}, "shares_at_the_fermi_level_percent": {"Al 3p": 33, "Ba 5d": 24, "Si 3p": 22, "Zn 3d": 2, "the rest": 20}, "states_at_the_fermi_level_per_eV_per_atom_of_its_element": {"Ba 5d": 0.38, "Zn 3d": 0.013, "Al 3p": 0.52, "Si 3p": 0.36}}, "structure": {"cell": {"a": 4.46, "c": 10.784}, "sites": [["Ba", "2a", 0, 0, 0], ["Zn", "4b", 0, 0.5, 0.2474], ["Al", "2a", 0, 0, 0.3794], ["Si", "2a", 0, 0, 0.62]], "relaxed_in": "r²SCAN", "starting_structure": "a calculated one from the Open Quantum Materials Database"}, "ground_state": {"method": "r²SCAN", "program": "our DFT code", "energy_above_hull_meV_per_atom": 43, "magnetic_order": "none"}, "notes_on_the_results": {"notes": ["Within 1.5 eV of the Fermi level the density of states, per eV and atom and averaged over about 0.1 eV, is highest (0.69) at −1.35 eV. It stays above half of that from −2.23 to −0.03 eV, which reaches beyond those 1.5 eV. Within 1.5 eV of the Fermi level it is lowest (0.18) at +0.35 eV."]}, "run_times": {"this_property": ["Our DFT code, r²SCAN single point with density of states, 2 runs (5 atoms, 9×9×9 k-mesh, 16×16×16 k-mesh for the density of states): 37 to 38 s each on 4 vCPUs (AMD EPYC).", "Of these, the runs added for the analysis of the shells (methods run: r²SCAN) used 2.5 vCPU-minutes.", "Of these, the runs added for the analysis of the Fermi level (methods run: r²SCAN) used 2.5 vCPU-minutes.", "A calculation may also rest on runs that weren't added for it."]}}